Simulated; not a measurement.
{"formula": "La11Zn4Al9", "space_group": "Cmmm", "property": "electric field gradients and quadrupole couplings", "method": {"name": "r²SCAN", "program": "dft", "known_error": "In our tests on 74 crystals, none a known magnet or with a U, 83 quadrupole couplings lay typically 10% from the measured ones, but small ones can be far off, and in four salts with nearly degenerate d orbitals Fe's Mössbauer splittings were mostly 1.6 to 3 times too large."}, "notes": ["The gradients are for atoms at rest. Vzz is the tensor's principal value of largest size. A coupling is the size of eQVzz/h, for the isotope's tabulated quadrupole moment Q (Stone, IAEA, INDC(NDS)-0833, 2021). A site's number counts its element's sites in the structure's order.", "The gradients are those of the magnetic state, whose order, uneven filling of the orbitals or slight distortion can give a site a gradient or an asymmetry that the structure's symmetry forbids. Where it makes a site's atoms differ, the largest is given. An NQR line leaves out the hyperfine field of that order, which would split it."], "caution": "Some of these results are doubtful; see the notes after them.", "structure": {"cell": {"a": 14.623, "b": 22.053, "c": 3.895}, "sites": [["La", "2a", 0, 0, 0], ["La", "4g", 0.3039, 0, 0], ["La", "4i", 0, 0.1615, 0], ["La", "4i", 0, 0.3714, 0], ["La", "8p", 0.2283, 0.1796, 0], ["Zn", "8q", 0.1579, 0.396, 0.5], ["Al", "2c", 0.5, 0, 0.5], ["Al", "8q", 0.0978, 0.2711, 0.5], ["Al", "8q", 0.1509, 0.0699, 0.5]], "relaxed_in": "r²SCAN", "starting_structure": "a guess, made by putting other elements into a known structure and scaling its cell"}, "values": {"sites": {"La1": {"Vzz_1e21_V_per_m2": 15.4, "asymmetry": 0.05, "isotope": "139La", "quadrupole_coupling_size_MHz": 76.5, "highest_NQR_line_MHz": 16.4}, "La2": {"Vzz_1e21_V_per_m2": 3.6, "asymmetry": 0.38, "isotope": "139La", "quadrupole_coupling_size_MHz": 17.9, "highest_NQR_line_MHz": 3.79}, "La3": {"Vzz_1e21_V_per_m2": 13.3, "asymmetry": 0.36, "isotope": "139La", "quadrupole_coupling_size_MHz": 66.5, "highest_NQR_line_MHz": 14.0}, "La4": {"Vzz_1e21_V_per_m2": 4.35, "asymmetry": 0.22, "isotope": "139La", "quadrupole_coupling_size_MHz": 21.7, "highest_NQR_line_MHz": 4.62}, "La5": {"Vzz_1e21_V_per_m2": 13.7, "asymmetry": 0.69, "isotope": "139La", "quadrupole_coupling_size_MHz": 68.3, "highest_NQR_line_MHz": 13.9}, "Zn": {"Vzz_1e21_V_per_m2": 3.28, "asymmetry": 0.83, "isotope": "67Zn", "quadrupole_coupling_size_MHz": 9.68, "highest_NQR_line_MHz": 2.63}, "Al1": {"Vzz_1e21_V_per_m2": 0.34, "asymmetry": 0.07, "Vzz_axis": "along c", "isotope": "27Al", "quadrupole_coupling_size_MHz": 1.22, "highest_NQR_line_MHz": 0.366}, "Al2": {"Vzz_1e21_V_per_m2": 1.7, "asymmetry": 0.88, "Vzz_axis": "along c", "isotope": "27Al", "quadrupole_coupling_size_MHz": 6.03, "highest_NQR_line_MHz": 1.63}, "Al3": {"Vzz_1e21_V_per_m2": 0.95, "asymmetry": 0.93, "Vzz_axis": "along c", "isotope": "27Al", "quadrupole_coupling_size_MHz": 3.38, "highest_NQR_line_MHz": 0.905}}}, "ground_state": {"method": "r²SCAN", "program": "dft", "energy_above_hull_meV_per_atom": 87, "magnetic_order": "ferromagnetic", "kind_of_order_is_decided_in_this_method": false}, "notes_on_the_results": {"notes": ["By Löwdin's projections, Al1's p orbital along the axis of Vzz holds 0.73 electrons, and the two across it 0.84 each on average; Al2's p orbital along the axis of Vzz holds 0.68 electrons, and the two across it 0.80 each on average; Al3's p orbital along the axis of Vzz holds 0.71 electrons, and the two across it 0.79 each on average. These counts move charge from anions to cations, so they compare only between sites with like neighbours, and to about 0.03 electron. In our tests an imbalance of under 0.2 electron followed the gradient poorly.", "At La1, La2, La3, La4, La5 and Zn, a coarser mesh of k-points may change the gradient by up to a quarter, or by 0.04 × 10²¹ V/m² where it is small.", "Where the asymmetry is near 1, Vzz's sign and axis say little.", "The remaining notes are on the crystal's structure and ground state.", "The magnetic order is undecided, since the lowest states are too close to rank with confidence. DFT often gives a metal weak moments that the real one lacks, so this one's may not be real."]}, "run_times": {"this_property": ["r²SCAN single point with electric field gradients, 2 runs (24 atoms, spin-polarised): 91 s (168 k-points) and 2.7 min (288 k-points) on 16 vCPUs (Intel Xeon).", "r²SCAN single point (24 atoms, 168 k-points, spin-polarised): 3.5 min on 16 vCPUs (Intel Xeon).", "Together these used 2.1 vCPU-hours."]}}